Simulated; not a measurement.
{"formula": "Ni3TeO6", "space_group": "R3", "property": "Raman spectrum", "method": {"name": "harmonic modes at Γ, from force constants by displacements in r²SCAN+U, and Born charges and Raman tensors by perturbation theory in PBEsol, with Placzek's formula for a powder's areas at 532 nm and 300 K, off resonance", "program": "The DFT code, with our own scripts for the modes, their symmetries and their areas", "known_error": "In our tests on 11 magnets with a gap, ten of them with a U, half of 62 measured Raman lines were met within 1.2%, and nine in ten within 3.8%."}, "notes": ["Strongest means of largest area. Widths aren't calculated, and a narrow line may stand taller.", "At third order the DFT code takes a magnet only in a GGA without a U, whose gap is usually far too narrow, and the response may then be several times too large. So the lines' areas, the permittivity and any longitudinal frequency are unsettled, and nothing that rests on them counts as a value.", "Only a few kinds of bond are examined in naming a mode's motion, so it may also stretch others.", "Polar modes are given at their transverse frequencies, with only the Raman area that is scattered within about 15 cm⁻¹ of those. Their longitudinal and oblique waves scatter at other frequencies, and are left out of the lines, the total and the shares.", "Scattering by magnons is left out.", "The values leave out spin–orbit coupling.", "The remaining notes are on the crystal's structure and ground state.", "In our tests on oxides of divalent Mn or Ni, the gap in r²SCAN with a U was mostly too narrow, by up to 1.8 eV.", "r²SCAN+U can choose the wrong magnetic order, or give one to a crystal that really has none."], "caution": "Some of these results are doubtful; see the notes after them.", "values": {"lines_allowed_by_symmetry": 18, "strongest_line_cm-1": null, "strongest_line_percent_of_area": null, "strongest_line_efficiency_1e-9_per_cm_per_sr": null, "total_efficiency_1e-9_per_cm_per_sr": null, "lines": [{"frequency_cm-1": 174, "symmetry": "A", "area_percent_of_strongest": null, "kinetic_energy_and_motion": "Ni 80%, Te 17%"}, {"frequency_cm-1": 214, "symmetry": "A", "area_percent_of_strongest": null, "kinetic_energy_and_motion": "Ni 89%"}, {"frequency_cm-1": 216, "symmetry": "E", "area_percent_of_strongest": null, "kinetic_energy_and_motion": "Ni 79%, Te 19%"}, {"frequency_cm-1": 227, "symmetry": "E", "area_percent_of_strongest": null, "kinetic_energy_and_motion": "Ni 96%"}, {"frequency_cm-1": 277, "symmetry": "E", "area_percent_of_strongest": null, "kinetic_energy_and_motion": "O 50%, Ni 34%, Te 15%"}, {"frequency_cm-1": 278, "symmetry": "A", "area_percent_of_strongest": null, "kinetic_energy_and_motion": "Ni 62%, O 29%"}, {"frequency_cm-1": 310, "symmetry": "E", "area_percent_of_strongest": null, "kinetic_energy_and_motion": "O 59%, Ni 32%"}, {"frequency_cm-1": 356, "symmetry": "E", "area_percent_of_strongest": null, "kinetic_energy_and_motion": "O 88%"}, {"frequency_cm-1": 366, "symmetry": "A", "area_percent_of_strongest": null, "kinetic_energy_and_motion": "O 62%, Te 23%"}, {"frequency_cm-1": 413, "symmetry": "A", "area_percent_of_strongest": null, "kinetic_energy_and_motion": "O 99%"}, {"frequency_cm-1": 443, "symmetry": "A", "area_percent_of_strongest": null, "kinetic_energy_and_motion": "O 88%; stretches Ni–O"}, {"frequency_cm-1": 446, "symmetry": "E", "area_percent_of_strongest": null, "kinetic_energy_and_motion": "O 87%; stretches Ni–O"}, {"frequency_cm-1": 500, "symmetry": "E", "area_percent_of_strongest": null, "kinetic_energy_and_motion": "O 92%; stretches Ni–O"}, {"frequency_cm-1": 531, "symmetry": "A", "area_percent_of_strongest": null, "kinetic_energy_and_motion": "O 97%; stretches Ni–O"}, {"frequency_cm-1": 583, "symmetry": "E", "area_percent_of_strongest": null, "kinetic_energy_and_motion": "O 99%; stretches Te–O and Ni–O"}, {"frequency_cm-1": 628, "symmetry": "A", "area_percent_of_strongest": null, "kinetic_energy_and_motion": "O 93%; stretches Te–O and Ni–O"}, {"frequency_cm-1": 646, "symmetry": "E", "area_percent_of_strongest": null, "kinetic_energy_and_motion": "O 95%; stretches Te–O and Ni–O"}, {"frequency_cm-1": 679, "symmetry": "A", "area_percent_of_strongest": null, "kinetic_energy_and_motion": "O 100%; stretches Te–O and Ni–O"}], "optical_modes_by_where_symmetry_allows_them": {"Raman and infrared": "9A + 9E"}, "mean_electronic_permittivity_in_PBEsol": null}, "structure": {"cell": {"a": 5.117, "c": 13.805}, "sites": [["Ni", "3a", 0, 0, 0], ["Ni", "3a", 0, 0, 0.2026], ["Ni", "3a", 0, 0, 0.4933], ["Te", "3a", 0, 0, 0.694], ["O", "9b", 0.0309, 0.6916, 0.7641], ["O", "9b", 0.0406, 0.3706, 0.2694]], "relaxed_in": "r²SCAN+U (U = 2.4 eV on Ni)", "starting_structure": "a measured one from the Crystallography Open Database"}, "measured": ["The measured highest Raman-active phonon that isn't an LO mode is 693 cm⁻¹, at 4 K, by Raman scattering, on a single crystal (Skiadopoulou et al., Physical Review B, 2017).", "A measured frequency includes anharmonicity, which a harmonic one leaves out, and a mode that the measurement doesn't see can lie higher."], "ground_state": {"method": "r²SCAN+U", "program": "dft", "energy_above_hull_meV_per_atom": 0, "magnetic_order": "antiferromagnetic"}, "notes_on_the_results": {"notes": ["By the unsettled areas, the line of largest area, at 679 cm⁻¹ and of symmetry A, has an efficiency of 24769 × 10⁻⁹ per cm and steradian, and 56% of the area of all the transverse lines. Together, they have 44187 × 10⁻⁹ per cm and steradian.", "In the vibration at 679 cm⁻¹, with the largest move of an atom taken as 0.1 Å, the first-order changes of length include +0.09 to +0.10 Å for Te–O (1.92 to 1.96 Å long) and −0.09 to +0.01 Å for Ni–O (2.02 to 2.17 Å long, and changing most at 2.02).", "For the three strongest lines by the unsettled areas, the sites with at least 15% of the kinetic energy are: O2 (52%) and O1 (48%) in the A line at 679 cm⁻¹; O1 (32%), O2 (30%) and Te (23%) in the A line at 366 cm⁻¹; O2 (51%) and O1 (46%) in the A line at 531 cm⁻¹. An element's sites are numbered in the structure's order.", "With a least direct gap of only 0.90 eV in PBEsol, the Raman strengths are rough, and in our test a gap of 1.2 eV gave ZnO the wrong strongest line. They grow fast as a gap narrows, so any error in the gap shows in them, and a laser of 2.33 eV that is near the real gap, or above it, gives other strengths, by resonance.", "A separate calculation of its harmonic spectrum, by frozen waves, found no imaginary mode at its own wavevectors."]}, "run_times": {"this_property": ["r²SCAN+U finite-difference Γ-point phonons with their ground state (20 atoms, 81 k-points, spin-polarised): 5.3 min on 16 vCPUs (Intel Xeon).", "PBEsol single point, 3 runs (20 atoms, spin-polarised): from 5 s to 13 s (both of those: 49 k-points) on 4 vCPUs, summing to 27 s.", "PBEsol single point (20 atoms, 242 k-points, spin-polarised): 15 s on 16 vCPUs (Intel Xeon).", "PBEsol DFPT Raman tensors and χ⁽²⁾ with their ground state (20 atoms, 5×5×5 k-mesh, 384-point k-mesh for the field's response in a reduced basis, spin-polarised): 2.3 h on 32 vCPUs (Intel Xeon).", "PBEsol DFPT permittivity and Born charges with their ground state (20 atoms, 81 k-points, further k-points of its own for the field's response, spin-polarised): 72 s on 16 vCPUs (Intel Xeon).", "PBEsol single point with band energies, 3 runs (20 atoms, 242 k-points, spin-polarised): from 15 s (bands at 38 k-points) to 56 s (bands at 120 k-points) on 16 vCPUs, summing to 1.8 min.", "Together these used 75 vCPU-hours."]}}